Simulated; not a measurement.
{"formula": "Fe2MoSi", "space_group": "P4/mmm", "property": "relaxed structure and formation energy", "method": {"name": "r²SCAN", "program": "dft", "known_error": "On magnetic metals in our tests, it missed measured formation enthalpies by 0.08 eV per atom and volumes by 2% on average. Its competing phases and elements may have used any of our builds. Put on one zero, their energies agreed within 0.13 meV per atom in nine of ten, but about one magnetic run in fifty ended in another state."}, "notes": ["A learned potential took the relaxation's first steps, and DFT finished it. No distortion of lower symmetry was looked for, except any that an order of spins or orbitals brings, so the crystal may be unstable against one.", "The hull is built from a list of measured and predicted phases of these elements, in the same method. Most of those were relaxed by a learned potential and then loosely by DFT, which in a few left the potential's cell as it was.", "In our tests the cohesive energies of 22 transition metals missed by 0.4 eV per atom on average, and a compound carries its elements' errors in proportion.", "The states at the Fermi level are averaged over about 0.1 eV.", "Our list of phases has no other structure of this formula, so none was compared.", "r²SCAN puts the magnetic metals Cr, Fe and Co too low in energy beside many of their compounds, so one that has been made can seem unstable, most of all where that element is among its competing phases. In our tests, the formation energies of CoSb, Co₂P, Zr₂Co, HfCo₂, FeGe, FeSi and Cr₃Si lay about 0.1 to 0.2 eV per atom above measured ones, but those of Pt's alloys with Cr or Fe (CrPt₃, FePt, FePt₃ and Fe₃Pt) lay about as far below.", "r²SCAN can give a metal moments that are too large, or that the real one lacks, and can choose the wrong order."], "structure": {"cell": {"a": 2.96, "c": 5.685}, "sites": [["Fe", "2g", 0, 0, 0.2694], ["Mo", "1c", 0.5, 0.5, 0], ["Si", "1d", 0.5, 0.5, 0.5]], "relaxed_in": "r²SCAN", "before_relaxation": {"source": "a calculated one from the Alexandria database", "space_group": "P4/mmm", "cell": {"a": 2.747, "c": 6.243}, "sites": [["Fe", "2g", 0, 0, 0.2835], ["Mo", "1c", 0.5, 0.5, 0], ["Si", "1d", 0.5, 0.5, 0.5]]}}, "values": {"formation_energy_eV_per_atom": -0.059, "energy_above_hull_meV_per_atom": 198, "cohesive_energy_eV_per_atom": 4.97, "band_gap_eV": 0.0, "states_at_fermi_level_per_eV_per_atom": 0.25, "unenhanced_sommerfeld_coefficient_mJ_per_K2_per_mol_of_atoms": 0.58, "density_g_per_cm3": 7.86, "volume_Å3_per_atom": 12.45, "magnetic_order": "antiferromagnetic", "kind_of_order_is_decided_in_this_method": true, "net_moment_μB_per_formula_unit": 0.0, "dimensions_of_bonding": 3, "is_polar": false, "nearest_neighbours_Å": {"Fe–Si": 2.47, "Fe–Mo": 2.59}, "neighbours": {"Fe": "4 Si at 2.47 Å, 4 Mo at 2.59 Å and 5 Fe (1 at 2.62 and 4 at 2.96 Å)", "Mo": "8 Fe at 2.59 Å, 2 Si at 2.84 Å and 4 Mo at 2.96 Å", "Si": "8 Fe at 2.47 Å and 2 Mo at 2.84 Å"}, "shortest_distances_of_other_pairs_Å": {"Si–Si": 2.96}, "lowest_mixture_of_other_formulas": [{"formula": "MoFeSi", "space_group": "Cmcm", "share_of_atoms": 0.525, "formation_energy_eV_per_atom": -0.332, "structure_is_from": "our own calculations"}, {"formula": "Fe13Si2", "space_group": "C2/m", "share_of_atoms": 0.375, "formation_energy_eV_per_atom": -0.133, "structure_is_by_analogy": true}, {"formula": "Mo3Si", "space_group": "Pm-3n", "share_of_atoms": 0.1, "formation_energy_eV_per_atom": -0.329, "structure_is_from": "the Materials Project"}], "energy_above_that_mixture_meV_per_atom": 198}, "notes_on_the_results": {"notes": ["The formation energy is relative to ferromagnetic bcc Fe, bcc Mo and diamond Si.", "Its electrons could fill whole bands, but these overlap the next by at least 1.70 eV."]}, "run_times": {"relaxation_and_ground_state": ["The learned potential PET-OMat, first guess at the structure, which DFT may not use (4 atoms): 6 s on 4 vCPUs (AMD EPYC).", "r²SCAN single point, 44 runs: from 5 s (4 atoms, 800 k-points, light settings) to 41 s (8 atoms, 400 k-points, spin-polarised, light settings) on 4 vCPUs (Intel Xeon), summing to 12 min.", "r²SCAN single point, 2 runs (16 atoms, spin-polarised, light settings): 11 s (256 k-points) and 13 s (384 k-points) on 16 vCPUs (AMD EPYC).", "r²SCAN relaxation, 4 runs (4 atoms): from 9 s (768 k-points, 5 steps) to 30 s (648 k-points, spin-polarised, 10 steps) on 4 vCPUs (Intel Xeon), summing to 88 s.", "r²SCAN relaxation, 12 runs: from 5 s (8 atoms, 400 k-points, spin-polarised, 2 steps) to 19 s (8 atoms, 864 k-points, spin-polarised, 6 steps) on 16 vCPUs, summing to 1.9 min.", "r²SCAN single point with band energies (8 atoms, 864 k-points, bands at 187 k-points, spin-polarised): 9 s on 16 vCPUs (AMD EPYC).", "Together these used 93 vCPU-minutes."]}}